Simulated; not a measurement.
{"formula": "Pd4BiAs", "space_group": "P2_1/m", "property": "orbital make-up of the electronic states", "method": {"name": "r²SCAN, with Löwdin's projections of the states", "program": "our DFT code", "known_error": "In our tests on 61 crystals, our DFT code and VASP agreed within 0.05 eV on a centre and 1 point on a share nine times in ten, but another choice of orbitals often changes a share by 10 to 60% of itself, and typically moves a centre by 0.1 eV, or by 0.3 for an early metal's d and 0.7 for a metal's p."}, "notes": ["Our DFT code projects the states on free atoms' orbitals, made orthogonal by Löwdin's method, and our own script averages over energy, so counts and shares are approximate.", "A shell's centre is the mean energy of the middle 80% of its filled states, over all its element's atoms, and its marks are the means around their 10% and 90% points. Its count includes its share of the bonds, so a formally empty shell has one too.", "Energies are from the Fermi level, and states are counted down to −12 eV, or −17 for Bi 6s, Bi 6p, As 4s and As 4p. A shell may have gaps between its marks, so its centre is a mean and needn't be a level. Weight in a distant band can pull a mark far out, and the centre too.", "Densities of states are of both spins, and are converged to about 5%, except beside narrow peaks and in dips. Those at the Fermi level are averaged over about 0.1 eV, so beside a steep edge they take in its tail.", "The rest of the states lies in shells that aren't named, such as most elements' outer s, or in no orbital, as between the atoms. Most metals' empty p shells aren't projected on, so their neighbours' counts and shares take in part of that weight.", "These states are calculated without spin–orbit coupling, which would split Bi 6p."], "structure": {"cell": {"a": 4.65, "b": 5.85, "c": 7.742, "beta": 97.96}, "sites": [["Pd", "2e", 0.1581, 0.25, 0.0664], ["Pd", "2e", 0.7893, 0.25, 0.6546], ["Pd", "4f", 0.3091, 0.511, 0.7674], ["Bi", "2e", 0.2375, 0.25, 0.4325], ["As", "2e", 0.6491, 0.25, 0.9508]], "relaxed_in": "r²SCAN", "starting_structure": "a calculated one from the Alexandria database"}, "values": {"filled_shells": {"Pd 4d": {"electrons_per_atom": 9.3, "centre_eV": -2.94, "lower_mark_eV": -4.9, "upper_mark_eV": -1.3}, "Bi 6s": {"electrons_per_atom": 1.8, "centre_eV": -11.0, "lower_mark_eV": -12.1, "upper_mark_eV": -3.2}, "Bi 6p": {"electrons_per_atom": 3.2, "centre_eV": -3.61, "lower_mark_eV": -5.7, "upper_mark_eV": -0.6}, "As 4s": {"electrons_per_atom": 1.6, "centre_eV": -12.08, "lower_mark_eV": -13.2, "upper_mark_eV": -4.0}, "As 4p": {"electrons_per_atom": 3.3, "centre_eV": -5.04, "lower_mark_eV": -6.6, "upper_mark_eV": -1.0}}, "states_at_the_fermi_level_per_eV_per_atom": 0.44, "mean_states_per_eV_per_atom_in_ranges_from_the_fermi_level": {"−1.5 to 0 eV": 0.68, "−0.3 to 0 eV": 0.46, "0 to 0.3 eV": 0.4, "0 to 1.5 eV": 0.38}, "shares_at_the_fermi_level_percent": {"Pd 4d": 47, "As 4p": 19, "Bi 6p": 15, "Bi 6s": 5, "As 4s": 3, "the rest": 11}, "states_at_the_fermi_level_per_eV_per_atom_of_its_element": {"Pd 4d": 0.32, "Bi 6s": 0.12, "Bi 6p": 0.39, "As 4s": 0.081, "As 4p": 0.52}}, "ground_state": {"method": "r²SCAN", "program": "our DFT code", "energy_above_hull_meV_per_atom": 83, "magnetic_order": "none"}, "notes_on_the_results": {"notes": ["Within 1.5 eV of the Fermi level the density of states, per eV and atom and averaged over about 0.1 eV, is highest (1.18) at the lower end of that range. Within 1.5 eV of the Fermi level it is lowest (0.34) at +0.35 eV."]}, "run_times": {"this_property": ["Our DFT code, r²SCAN single point with density of states (12 atoms, 240 k-points, 1,386-point k-mesh for the density of states): 80 s on 16 vCPUs (Intel Xeon)."]}}